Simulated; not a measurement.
{"formula": "KAuCl4", "space_group": "P2_1/c", "property": "Seebeck coefficient against doping and temperature", "of": {"carriers": "holes"}, "method": {"name": "Boltzmann equation at a constant relaxation time, on r²SCAN's bands with spin–orbit coupling and without rVV10", "program": "The DFT code and BoltzTraP2 26.3.1", "known_error": "In our only tests with gaps over 1 eV in r²SCAN, on three oxides and TiCoSb, whose gaps reach 2.2 eV, it fell short of all 14 measured coefficients, typically by a third. Our checks add no k-points between the lines that a note describes, so a value can occasionally be off by several times what they show, above all where many bands cross near an edge, as in a supercell."}, "notes": ["Each mass is that of one parabolic band with as many holes and the same conductivity or Seebeck coefficient.", "The values without an axis are for grains of all orientations side by side. In so low a symmetry the axes are the conductivity's principal ones, which are found anew at each doping and temperature.", "While one sign of carrier conducts, the coefficient depends on how the relaxation time changes with energy, and not on its length. The second set of values has scattering in proportion to the density of states, which in doped crystals missed measurements by more, nearly always falling short, and sometimes had the wrong sign.", "The highest power factor is sought among the dopings of 10¹⁷ to 10²¹ per cm³ that give the coefficient the carriers' own sign, and leave the Fermi level within 0.5 eV of the gap.", "Doping only moves the Fermi level in the static crystal's bands, which is crude at 10²¹ per cm³. Phonon drag and polarons are left out, and whether the crystal can be so doped or so heated isn't calculated.", "The remaining notes are on the crystal's structure and ground state.", "In our tests on compounds of Rh, Ir, Pd, Pt or Au with oxygen or a halogen, the gap in r²SCAN+rVV10 was typically 30 to 50% narrower than HSE06's, which may itself be too wide."], "caution": "Some of these results are doubtful; see the notes after them.", "structure": {"cell": {"a": 8.537, "b": 6.308, "c": 12.076, "beta": 96.08}, "sites": [["K", "4e", 0.2085, 0.0504, 0.6816], ["Au", "2a", 0, 0, 0], ["Au", "2b", 0.5, 0, 0], ["Cl", "4e", 0.0995, 0.5494, 0.6831], ["Cl", "4e", 0.1334, 0.7035, 0.9512], ["Cl", "4e", 0.3275, 0.2415, 0.4287], ["Cl", "4e", 0.4921, 0.6587, 0.3281]], "relaxed_in": "r²SCAN+rVV10", "starting_structure": "a measured one from the Crystallography Open Database"}, "values": {"net_doping_per_cm3": [1e+18, 1e+19, 1e+20, 1e+21], "seebeck_coefficient_microvolt_per_K": {"300 K": [674, 476, 279, 90], "600 K": [736, 538, 340, 144], "900 K": [765, 577, 378, 183]}, "seebeck_coefficient_with_scattering_by_density_of_states_microvolt_per_K": {"300 K": [624, 426, 232, 63], "600 K": [706, 507, 310, 120], "900 K": [715, 552, 355, 161]}, "seebeck_coefficient_by_axis_microvolt_per_K": {"best conducting": {"300 K": [664, 466, 268, 71], "600 K": [712, 514, 315, 113], "900 K": [736, 545, 346, 155]}, "second": {"300 K": [668, 470, 273, 139], "600 K": [784, 585, 387, 188], "900 K": [804, 613, 414, 203]}, "third": {"300 K": [717, 519, 324, 85], "600 K": [741, 543, 345, 155], "900 K": [771, 595, 398, 207]}}, "conductivity_over_relaxation_time_1e18_per_ohm_m_s": {"300 K": [0.0053, 0.053, 0.51, 3.8], "600 K": [0.0032, 0.032, 0.32, 2.6], "900 K": [0.0023, 0.023, 0.23, 2.0]}, "conductivity_over_relaxation_time_by_axis_1e18_per_ohm_m_s": {"best conducting": {"300 K": [0.0099, 0.098, 0.95, 6.6], "600 K": [0.0053, 0.053, 0.52, 3.9], "900 K": [0.0033, 0.033, 0.33, 2.7]}, "second": {"300 K": [0.0032, 0.032, 0.31, 2.7], "600 K": [0.0025, 0.025, 0.25, 2.4], "900 K": [0.0022, 0.022, 0.21, 2.0]}, "third": {"300 K": [0.0027, 0.027, 0.27, 2.2], "600 K": [0.002, 0.019, 0.19, 1.6], "900 K": [0.0015, 0.015, 0.15, 1.3]}}, "undoped_seebeck_coefficient_microvolt_per_K": {"900 K": -696}, "undoped_seebeck_coefficient_with_scattering_by_density_of_states_microvolt_per_K": {"900 K": -847}, "undoped_seebeck_coefficient_by_axis_microvolt_per_K": {"best conducting": {"900 K": -862}, "second": {"900 K": -588}, "third": {"900 K": -537}}, "undoped_conductivity_over_relaxation_time_1e18_per_ohm_m_s": {"900 K": 0.00045}, "undoped_conductivity_over_relaxation_time_by_axis_1e18_per_ohm_m_s": {"best conducting": {"900 K": 0.00059}, "second": {"900 K": 0.00047}, "third": {"900 K": 0.0003}}, "undoped_carriers_of_each_sign_per_cm3": {"900 K": 2.9e+16}, "fermi_level_below_the_valence_band_top_eV": {"300 K": [-0.15, -0.09, -0.02, 0.06], "600 K": [-0.35, -0.23, -0.11, 0.02], "900 K": [-0.57, -0.4, -0.21, -0.02]}, "conductivity_mass_in_electron_masses": {"300 K": [5.3, 5.4, 5.5, 7.3], "600 K": [8.7, 8.7, 8.9, 11], "900 K": [12, 12, 12, 14]}, "seebeck_mass_in_electron_masses": {"300 K": [4.1, 4.0, 4.0, 3.2], "600 K": [3.3, 3.3, 3.2, 2.9], "900 K": [3.0, 3.0, 2.9, 2.7]}, "highest_power_factor_over_relaxation_time_1e10_W_per_m_K2_s": {"300 K": 5.0, "600 K": 5.9, "900 K": 6.7}, "doping_at_that_power_factor_per_cm3": {"300 K": 3e+20, "600 K": 6e+20, "900 K": 9e+20}, "seebeck_coefficient_at_that_power_factor_microvolt_per_K": {"300 K": 183, "600 K": 192, "900 K": 192}, "gap_of_these_bands_eV": 1.58}, "ground_state": {"method": "r²SCAN+rVV10", "program": "dft", "energy_above_hull_meV_per_atom": 0, "magnetic_order": "none"}, "notes_on_the_results": {"notes": ["The undoped crystal's own electrons and holes change the coefficient by 10 μV/K or more up to 10¹⁸ per cm³ at 900 K, and the second set's often at heavier doping and lower temperature too. Those values hang on the gap, and on giving electrons and holes the same relaxation time. r²SCAN usually makes a gap too narrow. HSE06 gives these bands a gap of 2.59 eV.", "The holes are so heavy that they may hop rather than move in bands, which the calculation assumes.", "The bands have a gap of 1.58 eV, against a gap of 1.57 eV without spin–orbit coupling.", "The sums count the calculated bands' states within 1.2 eV of the band edges, with BoltzTraP2's limit on the Fermi function's argument (fd._FD_XMAX) set to 60. For the second set, our script finds the mean squared velocity at each energy in bins of 0.005 meV, on up to eight randomly shifted k-meshes.", "BoltzTraP2 interpolated the bands from 1,052 k-points that symmetry leaves distinct, and misses further points near the edges by about 1 meV. The crystal's lattice planes lie up to 12.0 Å apart, so each k-point near a band edge was put on a line of 16 across the zone, at right angles to those planes. As a check, the sums were repeated with lines of half as many, and with a Fourier series that is smoother from one line to the next, each time with other random shifts. That changes the given tables of Seebeck coefficients and conductivities by 1% or less, with a coefficient's size taken as at least 86 μV/K and at most 500.", "The undoped values hang on the gap, and the coefficient above all on the assumption that electrons and holes have the same relaxation time. At 900 K they hold only for a perfect crystal, since a real one's defects can outnumber so few carriers. At 300 and 600 K so few carriers cross the gap that they aren't given."]}, "run_times": {"this_property": ["r²SCAN single point (24 atoms, 18 k-points): 23 s on 4 vCPUs (AMD EPYC).", "r²SCAN single point (24 atoms, 60 k-points): 12 s on 16 vCPUs (AMD EPYC).", "r²SCAN single point with band energies (24 atoms, 18 k-points, bands at 66 k-points): 20 s on 16 vCPUs (AMD EPYC).", "r²SCAN single point with band energies (24 atoms, 18 k-points, bands at 5 k-points): 23 s on 4 vCPUs (AMD EPYC).", "r²SCAN+SOC single point with band energies, 3 runs (24 atoms, 18 k-points): from 22 s (bands at 5 k-points) to 88 s (bands at 109 k-points) on 16 vCPUs (Intel Xeon), summing to 2.3 min.", "r²SCAN+SOC single point with band energies, 6 runs (24 atoms, 18 k-points): from 2.4 min (bands at 159 k-points) to 11 min (bands at 160 k-points) on 16 vCPUs (Intel Xeon), summing to 38 min.", "BoltzTraP2, band interpolation and Boltzmann transport, 3 runs (24 atoms, 26 bands): from 16 s (532 irreducible k-points) to 35 s (1,052 irreducible k-points) on 4 vCPUs (AMD EPYC), summing to 74 s.", "Together these used 11 vCPU-hours."]}}